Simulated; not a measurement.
{"formula": "TeSO5", "space_group": "P-1", "property": "surface energy and band edges", "of": {"face": "(0 0 1)", "termination": "O (out of SO), with O at 0.14 Å, O at 0.32 Å, S (out of SO) at 0.90 Å and O at 1.34 Å beneath it as cut"}, "method": {"name": "r²SCAN+rVV10 on a slab, with HSE06 for the band edges that are marked so", "program": "dft", "known_error": "In our tests on ten faces, ionisation energies were on average 0.4 eV off in HSE06 and 0.8 in r²SCAN, and up to 1.1 and 1.7 too low (MgO), and seven faces' affinities 0.3 and 0.4 eV off on average, and up to 0.9 and 1.2; the surface energy is untested."}, "notes": ["The band edges are the crystal's own, and leave out the face's states in the gap.", "Layers, chains or molecules can stay where the learned potential left them, with forces under the limit, so the outer atoms' moves are unsure.", "The cut isn't flat, but goes round some atoms.", "The cut breaks 5.9 Te–O (2.14 to 2.20 Å) bonds per nm², for the two new faces together.", "The slab is bare and stoichiometric. A learned potential (PET-OMat) chose its cut and starting positions, from which r²SCAN+rVV10 relaxed it, with its middle held. A reconstruction may have been missed.", "The remaining notes are on the crystal's structure and ground state.", "The gap in r²SCAN+rVV10 is typically 20 to 30% too narrow, by our tests.", "With spin–orbit coupling a gap in r²SCAN+rVV10 is usually too narrow, so it needn't be nearer the real one than the gap without."], "caution": "Some of these results are doubtful; see the notes after them.", "structure": {"cell": {"a": 8.175, "b": 8.328, "c": 11.792, "alpha": 82.3, "beta": 71.02, "gamma": 81.26}, "sites": [["Te", "2i", 0.0516, 0.2233, 0.2242], ["Te", "2i", 0.0714, 0.8195, 0.1577], ["Te", "2i", 0.4039, 0.2533, 0.3458], ["Te", "2i", 0.4321, 0.6904, 0.2626], ["S", "2i", 0.1869, 0.3448, 0.601], ["S", "2i", 0.2234, 0.8304, 0.5237], ["S", "2i", 0.2468, 0.388, 0.9565], ["S", "2i", 0.3087, 0.8962, 0.8799], ["O", "2i", 0.0293, 0.8614, 0.5887], ["O", "2i", 0.0819, 0.4856, 0.6545], ["O", "2i", 0.1108, 0.1892, 0.6717], ["O", "2i", 0.1246, 0.9221, 0.8781], ["O", "2i", 0.1403, -0.0041, 0.2154], ["O", "2i", 0.1725, 0.3394, 0.4757], ["O", "2i", 0.1711, 0.5264, 0.0252], ["O", "2i", 0.1991, 0.2313, 0.0376], ["O", "2i", 0.2009, 0.3832, 0.8478], ["O", "2i", 0.2284, 0.6719, 0.2203], ["O", "2i", 0.2583, 0.2749, 0.2438], ["O", "2i", 0.2417, 0.7012, 0.4413], ["O", "2i", 0.2905, 0.9751, 0.4521], ["O", "2i", 0.304, 0.878, 0.0087], ["O", "2i", 0.3024, 0.769, 0.6184], ["O", "2i", 0.3727, 0.3243, 0.5869], ["O", "2i", 0.3914, 0.7377, 0.8286], ["O", "2i", 0.4085, 0.0259, 0.8118], ["O", "2i", 0.446, 0.3749, 0.917], ["O", "2i", 0.4547, 0.4713, 0.3196]], "relaxed_in": "r²SCAN+rVV10", "starting_structure": "a calculated one from the Materials Project", "slab": {"atoms": 112, "thickness_A": 22.2, "surface_cell": {"a": 8.18, "b": 8.33, "gamma": 81.3}}}, "values": {"surface_energy_J_per_m2": 0.57, "ionisation_energy_eV": 8.95, "electron_affinity_eV": 4.98, "ionisation_energy_hse06_eV": 9.67, "electron_affinity_hse06_eV": 4.71, "gap_at_face_eV": 2.9, "filled_surface_states_above_valence_top_eV": 0.69, "empty_surface_states_below_conduction_bottom_eV": 0.39, "tensile_surface_stress_averaged_over_directions_N_per_m": 0.2, "outer_atoms_move_out_from_slab_middle_A": {"O": 0.18}}, "ground_state": {"method": "r²SCAN+rVV10", "program": "dft", "energy_above_hull_meV_per_atom": 0, "magnetic_order": "none"}, "notes_on_the_results": {"notes": ["Relaxing moves O atoms by up to 1.5 Å, so the values are of a face that has rearranged, and may no longer end as it was cut.", "The values leave out spin–orbit coupling, which takes the crystal's gap from 3.97 to 3.78 eV, and can move both band edges.", "The remaining notes are on the crystal's structure and ground state.", "The ground state's band edges weren't searched for again with spin–orbit coupling, so its gap with that may be too wide."]}, "run_times": {"this_property": ["The learned potential PET-OMat, first guess at the structure, which DFT may not use (56 atoms): 19 s on 4 vCPUs (AMD EPYC).", "The learned potential PET-OMat, screening and relaxations of candidate slabs, 4 runs: from 3.8 min (at most 128 atoms, 1 face) to 24 min (at most 128 atoms, 12 faces) on 16 vCPUs (AMD EPYC), summing to 43 min.", "r²SCAN+rVV10 relaxation in a fixed cell, 6 runs (4 k-points, cell with vacuum): from 39 s (56 atoms, 8 steps) to 2.8 min (168 atoms, 11 steps) on 16 vCPUs (AMD EPYC), summing to 11 min.", "r²SCAN+rVV10 single point, 11 runs: from 12 s (56 atoms, 18 k-points) to 62 s (168 atoms, 6 k-points, cell with vacuum) on 16 vCPUs (AMD EPYC), summing to 5.1 min.", "r²SCAN+rVV10 single point with band energies, 4 runs: from 9 s (56 atoms, 12 k-points, bands at 1 k-point) to 1.9 min (168 atoms, 6 k-points, bands at 17 k-points, cell with vacuum) on 16 vCPUs (AMD EPYC), summing to 3.7 min.", "HSE06 single point with band energies (56 atoms, 12 k-points, bands at 4 k-points): 44 s on 32 vCPUs (AMD EPYC).", "HSE06 single point (112 atoms, 4 k-points, cell with vacuum): 6.1 h on 32 vCPUs (AMD EPYC).", "HSE06 single point (56 atoms, 4 k-points, cell with vacuum): 18 min on 16 vCPUs (AMD EPYC).", "Together these used 217 vCPU-hours.", "These runs were for 4 cuts of its faces together."]}}